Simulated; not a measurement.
{"formula": "CaZnSi3O8", "space_group": "P-1", "property": "vacancy", "of": {"defect": "Ca vacancy", "charge": 0}, "method": {"name": "r²SCAN supercell, relaxed in a fixed cell", "program": "dft", "known_error": "In 25 pure metals the vacancy's energy was 0.3 eV from the measured one on average and up to 1.1 eV off, and five vacancies other than O's in compounds with a gap were 0.2 to 1.1 eV too low; no alloy or metallic compound was checked, and of magnetic compounds only two oxides, whose O vacancies were 0.3 and 0.9 eV too high."}, "notes": ["It is in a supercell of 104 atoms that repeats every 11.2 Å.", "In the compound the chemical potential of Ca is at most its element's, and wherever it is lower, the vacancy costs less by as much.", "Only the neutral defect was calculated, though in a crystal with a gap a charged one may cost less.", "The remaining notes are on the crystal's structure and ground state.", "The gap in r²SCAN is typically 20 to 30% too narrow, by our tests."], "caution": "Some of these results are doubtful; see the notes after them.", "values": {"formation_energy_with_its_atom_put_in_its_element_eV": 11.24, "the_same_with_no_atom_moved_eV": 12.07, "element_as": "fcc Ca (space group Fm-3m)", "change_of_net_moment_muB": 2.0}, "structure": {"cell": {"a": 7.214, "b": 8.117, "c": 7.963, "alpha": 53.88, "beta": 73.66, "gamma": 63.74}, "sites": [["Ca", "2i", 0.1484, 0.2241, 0.0454], ["Zn", "2i", 0.2057, 0.6754, 0.6367], ["Si", "2i", 0.2483, 0.3336, 0.3399], ["Si", "2i", 0.3084, 0.9181, 0.7771], ["Si", "2i", 0.3687, 0.7246, 0.2213], ["O", "2i", 0.0492, 0.4038, 0.2271], ["O", "2i", 0.175, 0.791, 0.8045], ["O", "2i", 0.2315, 0.1714, 0.589], ["O", "2i", 0.2656, 0.8446, 0.3468], ["O", "2i", 0.2738, 0.5418, 0.2985], ["O", "2i", 0.2826, 0.9293, 0.9825], ["O", "2i", 0.3845, 0.3696, 0.7913], ["O", "2i", 0.4448, 0.2026, 0.2489]], "relaxed_in": "r²SCAN", "starting_structure": "a measured one from the Crystallography Open Database"}, "ground_state": {"method": "r²SCAN", "program": "dft", "energy_above_hull_meV_per_atom": 4, "magnetic_order": "none"}, "notes_on_the_results": {"notes": ["Relaxing moves the nearest atoms: 6 O by 0.03 to 0.28 Å outwards.", "The crystal's gap in r²SCAN is 4.83 eV, and the vacancy leaves 2.0 empty states about 0.2 eV above the valence band.", "Many real oxides, nitrides and halides trap a hole on one or two anions beside a cation's vacancy, and a functional without exact exchange tends to spread it. So such a vacancy's empty levels may lie much deeper in the gap, and nothing here shows that it is a shallow acceptor.", "A learned potential (PET-OMat) gave DFT its first guess. It also pushed the atoms around this vacancy to look for other minima, and the lowest that it reached in that way led DFT to the same energy as another starting structure. From the undistorted crystal, DFT reached the same energy. Four further starting structures for DFT had a new bond between two of the vacancy's anions. Those gave no clearly lower form.", "The remaining notes are on the crystal's structure and ground state.", "The crystal's relaxation began in space group P-1 with 52 atoms in the primitive cell, and ended within 0.03 Å of a smaller cell in that group."]}, "run_times": {"this_property": ["The learned potential PET-OMat, relaxations of a supercell with a vacancy (103 atoms, 1 defect position): 4.3 min on 16 vCPUs (AMD EPYC).", "r²SCAN relaxation in a fixed cell, 15 runs (4 k-points): from 23 s (103 atoms, 6 steps) to 95 s (103 atoms, spin-polarised, 8 steps) on 16 vCPUs (AMD EPYC), summing to 15 min.", "r²SCAN single point, 32 runs: from 10 s (26 atoms, 48 k-points) to 89 s (103 atoms, 12 k-points, spin-polarised) on 16 vCPUs (AMD EPYC), summing to 23 min.", "r²SCAN single point (26 atoms, 16 k-points): 11 s on 4 vCPUs (AMD EPYC).", "Together these used 11 vCPU-hours.", "Its runs, timed or not, include those on the perfect crystal, but not any shared ones behind its element's energy."]}}